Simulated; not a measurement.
{"formula": "Y2Sc4In3C3", "space_group": "C2/c", "property": "relaxed structure and formation energy", "method": {"name": "r²SCAN", "program": "dft", "known_error": "On alloys and other crystals with few anions or none in our tests, it missed measured formation enthalpies by 0.05 eV per atom and volumes by 1.5% on average. Its competing phases and elements may have used any of our builds. Put on one zero, their energies agreed within 0.13 meV per atom in nine of ten, but about one magnetic run in fifty ended in another state."}, "notes": ["A learned potential took the relaxation's first steps, and DFT finished it. No distortion of lower symmetry was looked for, except any that an order of spins or orbitals brings, so the crystal may be unstable against one.", "The hull is built from a list of measured and predicted phases of these elements, in the same method. Most of those were relaxed by a learned potential and then loosely by DFT, which in a few left the potential's cell as it was.", "In our tests the cohesive energies of 22 transition metals missed by 0.4 eV per atom on average, and a compound carries its elements' errors in proportion.", "The states at the Fermi level are averaged over about 0.1 eV.", "A label such as Sc1 counts that element's sites, in the structure's order.", "Our list of phases has no other structure of this formula, so none was compared."], "structure": {"cell": {"a": 10.327, "b": 5.967, "c": 15.694, "beta": 102.72}, "sites": [["Y", "8f", 0.0491, 0.0819, 0.9025], ["Sc", "8f", 0.1085, 0.4128, 0.0751], ["Sc", "8f", 0.2269, 0.4186, 0.4249], ["In", "4e", 0, 0.4822, 0.25], ["In", "8f", 0.2179, 0.1346, 0.2499], ["C", "4c", 0.25, 0.25, 0], ["C", "8f", 0.085, 0.255, 0.4999]], "relaxed_in": "r²SCAN", "before_relaxation": {"source": "a calculated one from the Open Quantum Materials Database", "space_group": "C2/c", "cell": {"a": 10.349, "b": 5.978, "c": 15.766, "beta": 102.66}, "sites": [["Y", "8f", 0.0495, 0.0819, 0.9033], ["Sc", "8f", 0.1083, 0.413, 0.075], ["Sc", "8f", 0.2269, 0.4186, 0.425], ["In", "4e", 0, 0.4891, 0.25], ["In", "8f", 0.2144, 0.1311, 0.2498], ["C", "4c", 0.25, 0.25, 0], ["C", "8f", 0.0851, 0.2552, 0.5]]}}, "values": {"formation_energy_eV_per_atom": -0.65, "energy_above_hull_meV_per_atom": 41, "cohesive_energy_eV_per_atom": 5.18, "band_gap_eV": 0.0, "states_at_fermi_level_per_eV_per_atom": 0.5, "unenhanced_sommerfeld_coefficient_mJ_per_K2_per_mol_of_atoms": 1.17, "density_g_per_cm3": 5.2, "volume_Å3_per_atom": 19.65, "magnetic_order": "none", "dimensions_of_bonding": 3, "is_polar": false, "nearest_neighbours_Å": {"Sc–C": 2.29, "Y–C": 2.5, "In–In": 3.05}, "neighbours": {"Y": "3 C at 2.50 Å, 8 Sc at 3.30 to 3.48 Å, 3 In (1 at 3.48, 1 at 3.50 and 1 at 3.51 Å) and 1 Y at 3.57 Å", "Sc1 and Sc2": "3 C at 2.29 Å, 5 Sc at 3.06 to 3.46 Å, 3 In at 3.19 to 3.22 Å and 4 Y at 3.30 to 3.48 Å", "In1 and In2": "4 In at 3.05 to 3.06 Å, 4 Sc at 3.19 to 3.22 Å and 2 Y at 3.48 to 3.51 Å", "C1 and C2": "4 Sc at 2.29 Å and 2 Y at 2.50 Å [CSc₄Y₂ octahedron, angles 84 to 98°]"}, "lowest_mixture_of_other_formulas": [{"formula": "Sc3InC", "space_group": "Pm-3m", "share_of_atoms": 0.556, "formation_energy_eV_per_atom": -0.812, "structure_is_from": "the Materials Project"}, {"formula": "Y3In5", "space_group": "Pnma", "share_of_atoms": 0.219, "formation_energy_eV_per_atom": -0.621, "structure_is_from": "the Materials Project"}, {"formula": "Y4C7", "space_group": "P2_1/c", "share_of_atoms": 0.215, "formation_energy_eV_per_atom": -0.451, "structure_is_from": "the Materials Project"}, {"formula": "Y3InC", "space_group": "Pm-3m", "share_of_atoms": 0.011, "formation_energy_eV_per_atom": -0.691, "structure_is_from": "the Materials Project"}], "energy_above_that_mixture_meV_per_atom": 41}, "notes_on_the_results": {"notes": ["Through its 3 C, Y shares edges with 1 Y and 2 Sc, and corners with 1 Y (Y–C–Y 180°) and 8 Sc. Through its 3 C, each Sc shares edges with 1 Y and 2 Sc, and corners with 4 Y and 5 Sc (Sc–C–Sc 96 to 180°). That count leaves out In.", "The formation energy is relative to hcp Y (ferromagnetic in r²SCAN, unlike the real metal; the moments lower that metal by about 40 meV per Y atom), hcp Sc (ferromagnetic in r²SCAN, unlike the real metal; the moments lower that metal by about 40 meV per Sc atom), tetragonal In and graphite.", "No lower state came from starting with parallel spins."]}, "run_times": {"relaxation_and_ground_state": ["The learned potential PET-MAD, first guess at the structure, which DFT may not use (24 atoms): 13 s on 4 vCPUs (AMD EPYC).", "r²SCAN single point, 5 runs (24 atoms): from 8 s (72 k-points, light settings) to 40 s (72 k-points, spin-polarised, light settings) on 16 vCPUs, summing to 1.9 min.", "r²SCAN relaxation (24 atoms, 100 k-points, 5 steps): 30 s on 16 vCPUs (AMD EPYC).", "r²SCAN single point with band energies (24 atoms, 98 k-points, bands at 164 k-points): 39 s on 16 vCPUs (AMD EPYC).", "Together these used 49 vCPU-minutes."]}}